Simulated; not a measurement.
{"material": "amorphous Zn₅₄Ge₃₀Sn₁₆ oxide", "nominal_atomic_percent": {"Ge": 12.2, "O": 59.35, "Sn": 6.5, "Zn": 21.95}, "how_its_cells_were_made": "The learned potential PET-MAD-S 1.6 cooled 6 melts of about 100 atoms (starting temperature 2800 to 3700 K) at 62 to 81 K/ps, with its pressure corrected to DFT's, to 45% of their starting temperature, and then to 300 K in a few ps. VASP, in r²SCAN+rVV10 without spin, then relaxed each glass's atoms and volume at 0 K. Springs kept the hot anions from pairing. So fast a quench leaves more disorder than a real glass has, and the composition may really crystallise or unmix.", "cell": "Number 3 of 6. One cell's values scatter about the glass's.", "atoms_in_the_cell": {"Ge": 12, "O": 60, "Sn": 7, "Zn": 22}, "structure": {"method": "A learned potential's quench, last relaxed in r²SCAN+rVV10 by our DFT code.", "cubic_cell_side_angstrom": 10.67, "positions_angstrom": {"Ge": [[3.1, 7.26, 0.76], [6.02, 2.64, 2.72], [10.09, 8.77, 7.45], [6.82, 4.13, 7.46], [1.15, 10.08, 1.95], [6.4, 4.72, 4.66], [5.81, 10.21, 7.07], [3.89, 1.6, 1.1], [2.65, 3.86, 7.43], [1.88, 0.73, 4.58], [6.16, 8.09, 0.85], [10.62, 3.69, 2.28]], "O": [[5.9, 0.86, 5.84], [7.99, 4.73, 10.49], [2.73, 0.17, 1.55], [3.11, 5.67, 7.91], [7.57, 6.43, 4.89], [7.06, 9.57, 0.75], [1.2, 0.08, 6.09], [2.96, 4.64, 5.68], [7.56, 2.74, 8.24], [6.79, 9.12, 6.07], [4.16, 5.78, 0.32], [5.73, 9.32, 3.57], [3.5, 0.07, 4.79], [3.37, 7.86, 9.68], [10.24, 2.52, 1.06], [0.97, 3.47, 6.7], [6.8, 0.01, 8.41], [9.34, 7.49, 0.29], [1.87, 0.53, 9.18], [10.13, 3.28, 3.96], [2.28, 6.71, 2.33], [10.2, 10.33, 1.23], [5.17, 3.2, 1.25], [9.76, 10.41, 7.89], [1.0, 8.36, 8.13], [10.39, 7.68, 3.0], [5.56, 4.44, 8.89], [4.87, 1.15, 2.53], [6.45, 7.21, 9.98], [7.46, 1.57, 3.18], [10.34, 5.74, 8.78], [0.55, 0.55, 3.43], [8.64, 0.77, 5.55], [7.55, 1.86, 0.36], [2.0, 3.69, 9.1], [2.86, 7.72, 5.52], [5.12, 6.06, 4.26], [5.31, 3.22, 4.24], [1.99, 9.24, 3.36], [3.72, 2.47, 7.26], [8.55, 9.62, 3.49], [4.48, 8.29, 1.41], [7.63, 3.82, 5.72], [2.39, 2.37, 4.57], [0.51, 5.93, 4.91], [4.15, 10.06, 7.62], [7.11, 4.23, 3.0], [5.51, 4.7, 6.35], [8.66, 7.94, 8.06], [10.27, 2.24, 8.94], [7.09, 7.14, 2.02], [9.83, 5.21, 1.84], [5.25, 7.25, 7.34], [1.49, 8.61, 0.75], [1.54, 4.22, 2.72], [1.64, 6.09, 0.01], [4.65, 1.03, 10.28], [10.2, 8.44, 5.69], [7.69, 5.64, 7.76], [2.53, 2.64, 0.78]], "Sn": [[4.13, 6.22, 6.02], [1.27, 4.04, 4.74], [7.06, 10.53, 4.43], [0.28, 6.81, 1.27], [8.54, 6.41, 9.41], [4.78, 6.35, 9.11], [1.51, 7.45, 4.06]], "Zn": [[8.87, 1.09, 1.63], [8.79, 2.9, 9.98], [8.77, 8.92, 1.68], [6.29, 3.51, 10.4], [7.85, 5.39, 1.66], [8.28, 1.01, 7.53], [6.51, 0.39, 10.28], [2.01, 9.34, 9.57], [1.45, 6.55, 8.73], [9.97, 10.17, 4.73], [8.56, 2.51, 4.72], [6.32, 7.55, 3.8], [7.23, 7.3, 6.73], [10.66, 3.99, 8.33], [9.4, 6.84, 4.63], [3.66, 1.09, 8.63], [0.58, 0.95, 7.74], [2.86, 9.5, 6.32], [4.03, 9.92, 2.97], [1.1, 2.02, 10.28], [4.3, 2.02, 5.4], [2.8, 4.4, 0.18]]}}, "density": {"method": "The volume that VASP's r²SCAN+rVV10 gave after the learned potential's quench.", "known_error": "It was 4% from the measured density (root mean square) in 45 oxide glasses and dense films.", "g_per_cm3": 5.61}, "thermal_conductivity": {"method": "Calculated by the harmonic theory of Allen and Feldman, in r²SCAN+rVV10 without spin, by our plane-wave PAW DFT code. That relaxed the cell's atoms again at its volume, to 0.003 eV/Å, and found its force constants by perturbation theory, at 500 eV and Γ. They were interpolated to 4×4×4 wavevectors, with the long-ranged forces of the Born charges. A mode's diffusivity sums its couplings to the others by the heat flux, and we gave that sum's delta function a Gaussian's standard deviation of 1 meV, which is four spacings of the lower half of the modes. The modes have Bose–Einstein statistics, and the structure is frozen at every temperature. Anharmonicity, the long free paths of sound waves, any electrons' heat and a film's interfaces are left out.", "known_error": "It usually reads low, and it failed its check on films. For about 55 bulk oxide glasses at room temperature, it gave a median 0.8 of the measured value, and 0.65 to 1.1 for eight in ten. About a quarter of those were measured as diffusivities, which we multiplied by our own heat capacities. For 19 oxide and nitride films the median was 0.8 too, but that range was 0.5 to 1.6, and it predicted the changes between one laboratory's films no better than assuming none. In–Zn and In–Ga–Zn oxides read 0.45 to 0.75, and no oxide of Hf or Zr could be checked. Other temperatures are nearly unchecked, and the cold values can be much lower still, as Si₃N₄'s was at 100 K.", "at_300_k_w_per_m_k": 0.776, "along_x_y_and_z_at_300_k_w_per_m_k": [0.759, 0.798, 0.771], "by_temperature_w_per_m_k": {"100 K": 0.441, "150 K": 0.578, "200 K": 0.669, "250 K": 0.732, "300 K": 0.776, "400 K": 0.83, "500 K": 0.86, "600 K": 0.878}}, "dielectric_response": {"method": "Perturbation theory in r²SCAN+rVV10 by our DFT code, on a shifted 2×2×2 mesh, with the ions' part from the harmonic modes at Γ. One soft mode can dominate that part in a cell.", "known_error": "These weren't themselves checked against measurements. In 356 oxide cells both constants were a median 2% above those of a method in VASP, whose static constant erred by about 25% against measured oxides. That one was 1.6 to 1.8 times too high for five of nine films with much La or Zr, and only 0.4 to 0.6 of the four highest measured constants, those of Nb₂O₅, SrTa₂O₆, LaLuO₃ and a bismuth borate.", "electronic_dielectric_constant": 3.83, "static_dielectric_constant": 12.2, "mean_born_charges_e": {"Ge": 3.49, "O": -1.97, "Sn": 3.97, "Zn": 2.19}}, "run_times": ["r²SCAN+rVV10 relaxation, perturbation theory with a field and Allen–Feldman sums in our DFT code (101 atoms): 638 s on 16 vCPUs (AMD EPYC)."]}